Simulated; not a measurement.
{"formula": "Ca2WO5", "space_group": "C2", "property": "effective masses", "method": {"name": "r²SCAN without spin–orbit coupling or phonons, as the bare bands' conductivity masses, averaged over each edge's carriers at 300 K", "program": "The DFT code and BoltzTraP2 26.3.1", "known_error": "We have no test on bands as narrow as its electrons', whose masses depend strongly on the functional, and whose real carriers often hop as small polarons, while in our tests the holes' masses of nine semiconductors were 13% off HSE06's."}, "notes": ["A carrier's mass is the harmonic mean over directions.", "The distance to the next band is the least at one k-point, among the states within 0.1 eV of the edge.", "Spin–orbit coupling on its heavy atoms can change the masses markedly.", "Coordinates of k are in the reciprocal axes of the conventional cell.", "The remaining notes are on the crystal's structure and ground state.", "In a wide-gap oxide of Ti, V, Nb, Ta, Mo or W, the gap in r²SCAN is typically 0 to 15% below the measured edge of absorption, by our tests."], "caution": "The crystal's structure or ground state is in some doubt; see the notes after the results.", "values": {"electron_mass_mₑ": 3.4, "electron_masses_by_direction_mₑ": {"along b": 1.8, "at 15° from a": 4.0, "at 15° from the normal to the ab plane": 15}, "electron_density_of_states_mass_mₑ": 4.4, "effective_density_of_conduction_states_at_300_K_per_cm3": 2.3e+20, "conduction_bottom_at": "zone-boundary point k = (0, 0, 0.5)", "distance_to_the_next_conduction_band_eV": 0.23, "hole_mass_mₑ": 2.7, "hole_masses_by_direction_mₑ": {"at 8° from c": 1.2, "at 8° from the normal to the bc plane": 5.0, "along b": 17}, "hole_density_of_states_mass_mₑ": 4.4, "effective_density_of_valence_states_at_300_K_per_cm3": 2.3e+20, "valence_top_at": "zone-boundary point k = (1, 0, −0.5)", "distance_to_the_next_valence_band_eV": 0.27}, "structure": {"cell": {"a": 10.569, "b": 4.235, "c": 6.499, "beta": 124.26}, "sites": [["Ca", "4c", 0.1921, 0, 0.7394], ["W", "2a", 0, 0.0601, 0], ["O", "2a", 0, 0.4825, 0], ["O", "4c", 0.0452, 0.9807, 0.3191], ["O", "4c", 0.2108, -0.0009, 0.1251]], "relaxed_in": "r²SCAN", "starting_structure": "a calculated one from the Alexandria database"}, "ground_state": {"method": "r²SCAN", "program": "dft", "energy_above_hull_meV_per_atom": 71, "magnetic_order": "none"}, "notes_on_the_results": {"notes": ["The remaining notes are on the crystal's structure and ground state.", "Another structure of this formula, one from the Materials Project in space group P2_1/c, lies 29 meV per atom below the crystal."]}, "run_times": {"this_property": ["r²SCAN single point with band energies (8 atoms, 72 k-points, bands at 116 k-points): 25 s on 4 vCPUs (AMD EPYC).", "r²SCAN single point with band energies, 4 runs (8 atoms, 72 k-points): from 6 s (bands at 297 k-points) to 10 s (bands at 320 k-points) on 16 vCPUs (AMD EPYC), summing to 32 s.", "BoltzTraP2, band interpolation and Boltzmann transport (8 atoms, 4 bands, 632 irreducible k-points): 11 s on 4 vCPUs (AMD EPYC).", "Together these used 11 vCPU-minutes."]}}